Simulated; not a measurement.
{"formula": "LaSb", "space_group": "Fm-3m", "property": "relaxed structure and ground state", "method": {"name": "r²SCAN+D4", "program": "dft", "in_general": "The crystal is relaxed with density functional theory in a plane-wave PAW code, using r²SCAN+D4, with spin. That is r²SCAN, a meta-GGA functional, with the D4 correction for dispersion forces. DFT starts from a learned potential's guess (PET-MAD or PET-OMat) where that lies near the starting structure, and from the starting structure too where the guess goes far. A few collinear magnetic orders are tried wherever a moment survives, and the relaxation keeps the starting symmetry unless such an order lowers it. All this is at 0 K, for perfectly ordered crystals, without zero-point energy, spin–orbit coupling or a Hubbard U. D4 adds an attraction between pairs of atoms, whose strength goes by their elements, their numbers of neighbours and their estimated charges, and a term for triples. For many elements the pairs' strength can change abruptly with the number of neighbours, which put steps of up to 40 meV per atom in the energies of their measured crystals as we scaled the cells. Such steps turned up with Be, Na, Mg, K, Ca, Cr, Mn, Fe, Co, Ni, Rb, Sr, Tc, Ru, Pd, In, Sn, Cs, Ba, Eu, Re, Os, Tl and Pb, though seldom with some of them. Smaller ones, of up to about 7 meV per atom, also turned up with some of the other elements, most often Mo and W."}, "structure": {"cell": {"a": 6.542}, "sites": [["La", "4a", 0, 0, 0], ["Sb", "4b", 0.5, 0.5, 0.5]], "relaxed_in": "r²SCAN+D4", "starting_structure": "a measured one from the Crystallography Open Database", "before_relaxation": {"space_group": "Fm-3m", "cell": {"a": 6.49}, "sites": [["La", "4a", 0, 0, 0], ["Sb", "4b", 0.5, 0.5, 0.5]]}}, "values": {"volume_Å3_per_atom": 35.0, "density_g_per_cm3": 6.18, "formation_energy_eV_per_atom": -1.531, "band_gap_eV": 0.0, "magnetic_order": "none"}, "measured": ["Measured at an unlisted temperature: a = 6.490 Å (Abdusalyamova et al., Journal of the Less-Common Metals 166, 221, 1990; COD 1537613). The relaxed volume is 2.4% larger."], "notes_on_the_results": {"notes": ["Relaxed LaSb: space group Fm-3m, 2 atoms in the primitive cell, 35.00 Å³ per atom, 6.18 g/cm³", "Neighbours: La has 6 Sb at 3.27 Å [octahedron]. Sb has 6 La at 3.27 Å [octahedron].", "Formation energy: −1.531 eV per atom, from double hcp La (space group P6_3/mmc) and rhombohedral Sb (space group R-3m).", "Magnetism: no moments. No lower state came from starting with parallel spins.", "Band gap (r²SCAN+D4): none, as the valence and conduction bands overlap, by at least 0.17 eV. The density of states at the Fermi level, averaged over about 0.1 eV, is 0.06 per eV per atom."]}, "run_times": {"this_calculation": ["r²SCAN+D4 single point, 4 runs (2 atoms): from 2 s (9×9×9 k-mesh, light settings) to 5 s (5×5×5 k-mesh, spin-polarised) on 4 vCPUs, summing to 15 s.", "r²SCAN+D4 relaxation, 2 runs (2 atoms): 6 s (11×11×11 k-mesh, 4 steps) and 7 s (15×15×15 k-mesh, 2 steps) on 4 vCPUs (AMD EPYC).", "r²SCAN+D4 single point with band energies, 3 runs (2 atoms, 9×9×9 k-mesh): from 2 s (bands at 108 k-points) to 4 s (bands at 332 k-points) on 4 vCPUs (AMD EPYC), summing to 8 s.", "Together these used 2.4 vCPU-minutes."]}}